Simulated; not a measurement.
{"formula": "C14H12CdN8S2", "space_group": "P-1", "property": "phonon spectrum", "method": {"name": "harmonic phonons by finite displacements in r²SCAN+rVV10", "program": "The DFT code for the forces and phonopy 4.13 for the interpolation, with our own scripts for the force constants and sums", "known_error": "In our tests of r²SCAN on insulators without moments, the highest optical frequency at Γ, without any longitudinal shift, was typically 1.3% from the measured one (91 crystals) and the entropy at 298 K 1.2% (62), with nine in ten within about 6 and 4%, but one soft polar mode was 30% too low."}, "notes": ["The force constants are from frozen waves at 8 distinct wavevectors, on a superlattice that is at least 11 Å across.", "The LO–TO splitting is from Born charges and ε∞ found by perturbation theory with r²SCAN.", "The sums over the modes are given whether or not the crystal survives to each temperature, and leave out anharmonicity and thermal expansion.", "An instability between the calculated wavevectors could be missed, as could a weak one to a uniform strain.", "The Debye temperature is that of a Debye spectrum with the same mean frequency, and can lie far from the usual one, which rests on the sound waves.", "Wavevectors q are in the reciprocal axes of the conventional cell.", "The remaining notes are on the crystal's structure and ground state.", "The gap in r²SCAN+rVV10 is typically 20 to 30% too narrow, by our tests."], "caution": "Some of these results are doubtful; see the notes after them.", "structure": {"cell": {"a": 5.959, "b": 7.328, "c": 10.306, "alpha": 70.77, "beta": 81.74, "gamma": 84.43}, "sites": [["Cd", "1a", 0, 0, 0], ["C", "2i", 0.1018, 0.2002, 0.3646], ["C", "2i", 0.1175, 0.1133, 0.2612], ["C", "2i", 0.2196, 0.7328, 0.8048], ["C", "2i", 0.2319, 0.6452, 0.703], ["C", "2i", 0.2733, 0.2885, 0.5461], ["C", "2i", 0.2771, 0.162, 0.4589], ["C", "2i", 0.5009, 0.2249, 0.8837], ["N", "2i", 0.0433, 0.8532, 0.8223], ["N", "2i", 0.0735, 0.6778, 0.6187], ["N", "2i", 0.319, 0.1648, 0.9096], ["N", "2i", 0.4196, 0.0179, 0.4554], ["H", "2i", 0.1236, 0.2634, 0.6236], ["H", "2i", 0.2607, 0.016, 0.2471], ["H", "2i", 0.252, 0.4403, 0.4834], ["H", "2i", 0.35, 0.7057, 0.8732], ["H", "2i", 0.375, 0.5472, 0.6893], ["H", "2i", 0.4258, 0.2608, 0.5976], ["S", "2i", 0.2485, 0.6853, 0.1584]], "relaxed_in": "r²SCAN+rVV10", "starting_structure": "a measured one from the Crystallography Open Database"}, "values": {"has_imaginary_modes": null, "highest_frequency_cm-1": 3194, "optical_frequencies_at_gamma_cm-1": [51, 53, 68, 84, 90, 93, 94, 96, 102, 105, 112, 119, 122, 122, 129, 137, 148, 156, 156, 163, 173, 177, 179, 195, 202, 209, 280, 288, 332, 334, 391, 402, 428, 444, 462, 464, 472, 474, 482, 510, 537, 593, 597, 650, 653, 671, 719, 764, 767, 811, 815, 816, 857, 868, 870, 959, 959, 969, 982, 995, 995, 1030, 1030, 1032, 1034, 1066, 1083, 1096, 1132, 1160, 1185, 1188, 1274, 1277, 1306, 1309, 1327, 1340, 1371, 1373, 1421, 1423, 1432, 1446, 1447, 1455, 1490, 1497, 1550, 1561, 1571, 1605, 1622, 1635, 2143, 2146, 3024, 3024, 3076, 3077, 3157, 3158, 3163, 3163, 3176, 3176, 3194, 3194], "frequencies_at_zone_boundary_cm-1": {"q = (1/2, 1/2, 1/2)": [15, 35, 50, 62, 65, 66, 79, 81, 84, 96, 99, 104, 111, 114, 120, 125, 132, 145, 146, 150, 155, 156, 166, 166, 177, 182, 187, 193, 214, 280, 288, 323, 334, 390, 406, 431, 450, 464, 464, 469, 473, 480, 510, 537, 594, 596, 650, 653, 671, 721, 767, 771, 808, 813, 815, 858, 870, 872, 955, 956, 970, 981, 995, 996, 1026, 1031, 1033, 1035, 1067, 1082, 1096, 1132, 1162, 1184, 1186, 1273, 1278, 1306, 1308, 1328, 1342, 1371, 1372, 1420, 1424, 1432, 1444, 1447, 1457, 1490, 1496, 1550, 1562, 1569, 1606, 1622, 1638, 2153, 2160, 3023, 3024, 3076, 3077, 3157, 3158, 3163, 3163, 3176, 3176, 3194, 3194], "q = (0, 1/2, 0)": [24, 33, 37, 47, 52, 72, 79, 87, 94, 98, 101, 106, 107, 109, 115, 120, 121, 133, 134, 151, 151, 161, 167, 172, 173, 185, 194, 200, 210, 277, 283, 330, 334, 391, 401, 429, 444, 462, 464, 474, 479, 482, 510, 535, 592, 598, 650, 652, 669, 720, 765, 767, 813, 816, 816, 856, 868, 870, 959, 959, 970, 983, 994, 995, 1028, 1031, 1032, 1035, 1070, 1081, 1095, 1130, 1161, 1185, 1189, 1274, 1277, 1307, 1311, 1326, 1343, 1371, 1375, 1418, 1431, 1435, 1436, 1448, 1458, 1491, 1494, 1551, 1560, 1570, 1606, 1621, 1639, 2144, 2146, 3024, 3024, 3076, 3077, 3157, 3158, 3163, 3163, 3176, 3176, 3194, 3194], "q = (0, 1/2, 1/2)": [25, 28, 36, 50, 52, 58, 84, 87, 93, 98, 100, 103, 110, 113, 115, 122, 131, 134, 138, 150, 151, 157, 158, 170, 178, 185, 193, 203, 209, 277, 283, 331, 334, 391, 401, 430, 444, 463, 464, 474, 480, 483, 510, 535, 593, 598, 649, 653, 669, 720, 764, 767, 812, 815, 817, 856, 868, 870, 959, 959, 970, 983, 994, 995, 1028, 1031, 1032, 1036, 1070, 1081, 1095, 1130, 1161, 1187, 1188, 1274, 1277, 1307, 1311, 1326, 1343, 1371, 1376, 1418, 1432, 1435, 1436, 1448, 1458, 1491, 1494, 1551, 1560, 1569, 1606, 1621, 1638, 2144, 2146, 3024, 3024, 3076, 3077, 3157, 3158, 3162, 3163, 3176, 3176, 3194, 3194], "q = (1/2, 0, 0)": [25, 43, 44, 61, 67, 71, 85, 86, 89, 91, 97, 104, 106, 113, 122, 123, 128, 140, 151, 152, 156, 161, 164, 170, 174, 185, 187, 195, 216, 278, 285, 324, 329, 390, 405, 431, 448, 463, 466, 469, 478, 481, 510, 535, 595, 595, 648, 653, 668, 722, 767, 771, 808, 814, 815, 856, 870, 872, 955, 956, 970, 983, 995, 996, 1028, 1030, 1031, 1035, 1070, 1079, 1095, 1130, 1163, 1185, 1186, 1273, 1278, 1307, 1310, 1327, 1343, 1370, 1373, 1417, 1431, 1433, 1442, 1447, 1455, 1489, 1495, 1553, 1560, 1569, 1606, 1622, 1638, 2151, 2165, 3023, 3024, 3076, 3077, 3157, 3158, 3163, 3163, 3176, 3176, 3194, 3194], "q = (1/2, 0, 1/2)": [29, 38, 59, 59, 70, 73, 76, 85, 86, 96, 101, 104, 104, 110, 115, 123, 136, 145, 148, 154, 154, 155, 162, 173, 179, 183, 187, 192, 216, 278, 287, 324, 329, 390, 404, 432, 448, 463, 465, 469, 479, 480, 510, 535, 595, 595, 649, 652, 669, 722, 767, 771, 808, 814, 815, 855, 870, 871, 955, 956, 970, 983, 995, 996, 1028, 1030, 1032, 1034, 1070, 1080, 1094, 1131, 1163, 1185, 1186, 1273, 1278, 1307, 1311, 1327, 1343, 1370, 1373, 1417, 1431, 1434, 1442, 1447, 1455, 1489, 1495, 1553, 1560, 1569, 1606, 1622, 1637, 2152, 2164, 3024, 3024, 3076, 3077, 3157, 3158, 3163, 3163, 3176, 3176, 3193, 3194], "q = (0, 0, 1/2)": [31, 31, 37, 40, 54, 60, 81, 81, 93, 95, 98, 99, 103, 113, 121, 121, 133, 133, 140, 147, 152, 158, 168, 172, 173, 184, 188, 208, 210, 281, 288, 332, 334, 392, 402, 428, 445, 462, 464, 472, 474, 482, 510, 537, 593, 597, 649, 654, 671, 719, 764, 768, 810, 815, 817, 857, 868, 870, 959, 959, 969, 982, 995, 995, 1030, 1030, 1032, 1035, 1066, 1083, 1097, 1131, 1160, 1186, 1188, 1274, 1277, 1306, 1309, 1327, 1340, 1371, 1374, 1421, 1423, 1432, 1446, 1447, 1455, 1491, 1497, 1550, 1561, 1571, 1605, 1621, 1635, 2143, 2147, 3024, 3024, 3076, 3077, 3157, 3158, 3163, 3163, 3176, 3176, 3194, 3194], "q = (1/2, 1/2, 0)": [38, 41, 47, 58, 62, 66, 81, 86, 88, 91, 95, 99, 109, 112, 123, 125, 132, 138, 146, 152, 157, 163, 163, 167, 175, 181, 186, 197, 214, 280, 287, 323, 334, 390, 406, 432, 449, 463, 466, 469, 472, 481, 510, 536, 594, 596, 649, 654, 671, 721, 767, 771, 808, 813, 814, 859, 870, 872, 956, 956, 970, 981, 995, 996, 1026, 1031, 1033, 1036, 1067, 1082, 1097, 1130, 1162, 1185, 1186, 1273, 1278, 1306, 1308, 1327, 1342, 1371, 1372, 1421, 1424, 1433, 1444, 1447, 1457, 1490, 1496, 1550, 1561, 1569, 1606, 1622, 1638, 2154, 2159, 3023, 3024, 3076, 3077, 3157, 3158, 3162, 3163, 3176, 3176, 3194, 3194]}, "dispersion_cm-1": {"(ζ, 0, 0)": {"ζ = 0": [0, 0, 0, 51, 54, 69, 84, 91, 93, 96, 98, 102, 106, 112, 121, 121, 127, "…", 3163, 3163, 3176, 3176, 3194, 3194], "ζ = 1/4*": [19, 30, 44, 51, 61, 65, 80, 90, 92, 93, 99, 103, 110, 111, 118, "…", 3163, 3163, 3176, 3176, 3194, 3194], "ζ = 1/2": [25, 43, 44, 61, 67, 71, 85, 86, 89, 91, 97, 104, 106, 113, 122, "…", 3158, 3163, 3163, 3176, 3176, 3194, 3194]}, "(0, ζ, 0)": {"ζ = 0": [0, 0, 0, 51, 53, 69, 84, 91, 93, 95, 102, 103, 105, 112, 120, 121, 122, "…", 3163, 3163, 3176, 3176, 3194, 3194], "ζ = 1/4*": [22, 25, 33, 45, 52, 69, 81, 87, 93, 95, 102, 104, 107, 112, 118, "…", 3163, 3163, 3176, 3176, 3194, 3194], "ζ = 1/2": [24, 33, 37, 47, 52, 72, 79, 87, 94, 98, 101, 106, 107, 109, 115, "…", 3158, 3163, 3163, 3176, 3176, 3194, 3194]}, "(0, 0, ζ)": {"ζ = 0": [0, 0, 0, 51, 54, 69, 84, 90, 93, 95, 96, 102, 109, 112, 121, 121, 122, "…", 3163, 3163, 3176, 3176, 3194, 3194], "ζ = 1/4*": [16, 20, 29, 46, 52, 65, 82, 88, 94, 96, 98, 99, 103, 114, 121, "…", 3163, 3176, 3176, 3194, 3194], "ζ = 1/2": [31, 31, 37, 40, 54, 60, 81, 81, 93, 95, 98, 99, 103, 113, 121, "…", 3163, 3176, 3176, 3194, 3194]}}, "density_of_states": {"bin_width_cm-1": 200, "percent_of_modes": [25, 6, 11, 5, 11, 10, 7, 10, 3, 0, 2, 0, 0, 0, 0, 11]}, "mean_frequency_cm-1": 1007, "mean_frequency_by_element_cm-1": {"Cd": 103, "C": 840, "N": 658, "H": 1637, "S": 231}, "debye_temperature_of_the_mean_frequency_K": 1931, "widest_gap_cm-1": 858, "branch_groups": [{"branches": 29, "range_cm-1": [0, 219], "kinetic_energy_percent": {"C": 32, "N": 28, "S": 17, "H": 12, "Cd": 10}}, {"branches": 2, "range_cm-1": [277, 288], "kinetic_energy_percent": {"C": 56, "N": 27, "H": 16}}, {"branches": 2, "range_cm-1": [323, 334], "kinetic_energy_percent": {"C": 60, "H": 25, "N": 15}}, {"branches": 1, "range_cm-1": [390, 392], "kinetic_energy_percent": {"C": 52, "N": 28, "H": 20}}, {"branches": 1, "range_cm-1": [401, 406], "kinetic_energy_percent": {"C": 48, "N": 33, "H": 19}}, {"branches": 1, "range_cm-1": [428, 432], "kinetic_energy_percent": {"N": 61, "C": 29, "H": 10}}, {"branches": 1, "range_cm-1": [444, 450], "kinetic_energy_percent": {"N": 55, "C": 37}}, {"branches": 5, "range_cm-1": [462, 483], "kinetic_energy_percent": {"C": 72, "N": 21}}, {"branches": 1, "range_cm-1": [510, 511], "kinetic_energy_percent": {"N": 63, "C": 22, "H": 15}}, {"branches": 1, "range_cm-1": [535, 537], "kinetic_energy_percent": {"C": 48, "N": 40, "H": 12}}, {"branches": 2, "range_cm-1": [592, 598], "kinetic_energy_percent": {"C": 64, "H": 25, "N": 12}}, {"branches": 2, "range_cm-1": [648, 654], "kinetic_energy_percent": {"N": 63, "C": 32}}, {"branches": 1, "range_cm-1": [668, 672], "kinetic_energy_percent": {"C": 54, "N": 33, "H": 13}}, {"branches": 1, "range_cm-1": [719, 722], "kinetic_energy_percent": {"C": 73, "H": 15, "N": 12}}, {"branches": 2, "range_cm-1": [764, 771], "kinetic_energy_percent": {"C": 40, "H": 34, "N": 26}}, {"branches": 3, "range_cm-1": [808, 817], "kinetic_energy_percent": {"C": 37, "N": 34, "S": 26}}, {"branches": 1, "range_cm-1": [855, 859], "kinetic_energy_percent": {"C": 49, "H": 26, "N": 26}}, {"branches": 2, "range_cm-1": [868, 872], "kinetic_energy_percent": {"H": 65, "C": 31}}, {"branches": 2, "range_cm-1": [955, 959], "kinetic_energy_percent": {"H": 67, "C": 32}}, {"branches": 1, "range_cm-1": [969, 970], "kinetic_energy_percent": {"C": 43, "N": 36, "H": 20}}, {"branches": 1, "range_cm-1": [981, 984], "kinetic_energy_percent": {"H": 50, "C": 36, "N": 14}}, {"branches": 2, "range_cm-1": [994, 996], "kinetic_energy_percent": {"H": 68, "C": 32}}, {"branches": 4, "range_cm-1": [1026, 1036], "kinetic_energy_percent": {"C": 45, "H": 33, "N": 22}}, {"branches": 1, "range_cm-1": [1066, 1070], "kinetic_energy_percent": {"N": 41, "C": 34, "H": 25}}, {"branches": 1, "range_cm-1": [1079, 1085], "kinetic_energy_percent": {"C": 45, "H": 29, "N": 26}}, {"branches": 1, "range_cm-1": [1094, 1097], "kinetic_energy_percent": {"N": 38, "C": 31, "H": 31}}, {"branches": 1, "range_cm-1": [1130, 1133], "kinetic_energy_percent": {"C": 57, "H": 37}}, {"branches": 1, "range_cm-1": [1160, 1163], "kinetic_energy_percent": {"C": 45, "N": 30, "H": 25}}, {"branches": 2, "range_cm-1": [1184, 1189], "kinetic_energy_percent": {"H": 55, "C": 39}}, {"branches": 2, "range_cm-1": [1273, 1278], "kinetic_energy_percent": {"C": 57, "N": 42}}, {"branches": 2, "range_cm-1": [1306, 1311], "kinetic_energy_percent": {"H": 66, "C": 22, "N": 13}}, {"branches": 1, "range_cm-1": [1326, 1328], "kinetic_energy_percent": {"C": 58, "H": 37}}, {"branches": 1, "range_cm-1": [1340, 1343], "kinetic_energy_percent": {"C": 55, "H": 41}}, {"branches": 2, "range_cm-1": [1370, 1377], "kinetic_energy_percent": {"H": 70, "C": 28}}, {"branches": 5, "range_cm-1": [1417, 1448], "kinetic_energy_percent": {"H": 70, "C": 22}}, {"branches": 1, "range_cm-1": [1455, 1458], "kinetic_energy_percent": {"H": 89}}, {"branches": 2, "range_cm-1": [1489, 1497], "kinetic_energy_percent": {"C": 52, "H": 38}}, {"branches": 1, "range_cm-1": [1550, 1553], "kinetic_energy_percent": {"C": 58, "N": 35}}, {"branches": 1, "range_cm-1": [1560, 1562], "kinetic_energy_percent": {"C": 52, "N": 43}}, {"branches": 1, "range_cm-1": [1569, 1571], "kinetic_energy_percent": {"C": 55, "N": 36}}, {"branches": 1, "range_cm-1": [1605, 1606], "kinetic_energy_percent": {"C": 74, "H": 13, "N": 13}}, {"branches": 1, "range_cm-1": [1621, 1622], "kinetic_energy_percent": {"C": 74, "N": 16}}, {"branches": 1, "range_cm-1": [1635, 1639], "kinetic_energy_percent": {"C": 65, "N": 29}}, {"branches": 2, "range_cm-1": [2143, 2165], "kinetic_energy_percent": {"C": 60, "N": 40}}, {"branches": 2, "range_cm-1": [3023, 3024], "kinetic_energy_percent": {"H": 96}}, {"branches": 2, "range_cm-1": [3076, 3077], "kinetic_energy_percent": {"H": 92}}, {"branches": 4, "range_cm-1": [3157, 3163], "kinetic_energy_percent": {"H": 91}}, {"branches": 2, "range_cm-1": [3176, 3176], "kinetic_energy_percent": {"H": 91}}, {"branches": 2, "range_cm-1": [3193, 3194], "kinetic_energy_percent": {"H": 92}}], "zero_point_energy_meV_per_atom": 187.2, "vibrational_free_energy_meV_per_atom": {"50 K": 187, "100 K": 185, "200 K": 178, "298 K": 166, "600 K": 109, "1000 K": -6}, "vibrational_entropy_J_per_K_mol_atoms": {"50 K": 1.9, "100 K": 4.8, "200 K": 9.5, "298 K": 13.3, "600 K": 22.8, "1000 K": 32.1}, "isochoric_heat_capacity_J_per_K_mol_atoms": {"50 K": 2.9, "100 K": 5.4, "200 K": 8.4, "298 K": 10.8, "600 K": 16.4, "1000 K": 20.1}, "isochoric_specific_heat_at_298_K_J_per_g_K": 0.852, "mean_on_site_force_constant_N_per_m": {"Cd": 102, "C": 799, "N": 609, "H": 226, "S": 219}, "rms_displacement_along_one_axis_at_298_K_Å": null, "rms_displacement_along_one_axis_at_0_K_Å": null, "rms_displacement_by_axis_at_298_K_Å": null}, "ground_state": {"method": "r²SCAN+rVV10", "program": "dft", "energy_above_hull_meV_per_atom": 273, "magnetic_order": "none"}, "notes_on_the_results": {"notes": ["No mode is imaginary at the wavevectors that were calculated. Between them the interpolation dips to 14i cm⁻¹ in a few modes, which is probably its own error. Calculated directly at q = (1/4, 1/4, −1/4), where it gave 13i, the lowest mode is 15 cm⁻¹.", "The mode of 15 cm⁻¹ at q = (1/2, 1/2, 1/2) is within the calculation's noise of zero, and so might be imaginary.", "The optical frequencies at Γ are without the shift of the longitudinal modes, which takes none above the highest.", "The zone's boundary is listed only where a wave doubles the cell. The softest mode there has 35% of its kinetic energy on C, 26% on Cd, 24% on N and 12% on S, and moves the atoms mostly along c. H moves furthest.", "The displacements are unsettled and may be far off, and the sums at 50 to 200 K are less sure than the rest, since they rest on the longest waves, which the interpolation makes too soft.", "The dispersion's lines are in the reciprocal axes of the conventional cell, and run from Γ up to the wave that doubles the primitive cell. A point with * is interpolated, which is least sure for the lowest branches, and can make a real mode imaginary. At ζ = 0 the longitudinal modes have their shift for that direction. Here the interpolation may well make the lowest modes too soft. Only the lowest and the highest modes are listed, and … stands for the rest.", "The remaining notes are on the crystal's structure and ground state.", "Its volume ends 5% smaller than in the measured structure from which it began. The calculation leaves out thermal and zero-point expansion."]}, "run_times": {"this_property": ["r²SCAN+rVV10 single point, 571 runs: from 14 s (37 atoms, 96 k-points) to 3.0 min (148 atoms, 18 k-points) on 16 vCPUs, summing to 7.6 h.", "r²SCAN DFPT permittivity and Born charges with their ground state (37 atoms, 45 k-points, further k-points of its own for the field's response): 32 s on 16 vCPUs (Intel Xeon).", "phonopy, phonon spectrum and thermal properties from given force constants (37 atoms): 21 s on 4 vCPUs (AMD EPYC).", "phonopy, phonon density of states from given force constants (37 atoms): 9 s on 4 vCPUs (AMD EPYC).", "phonopy, phonon dispersion from given force constants (37 atoms): 2 s on 4 vCPUs (AMD EPYC).", "Together these used 122 vCPU-hours."]}}